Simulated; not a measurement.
{"formula": "TiF3", "space_group": "C2/c", "property": "band gap", "method": {"name": "HSE06, without phonons or spin–orbit coupling", "program": "dft", "known_error": "In our tests on 44 magnetic insulators of 3d metals, HSE06 missed the measured gap, mostly an edge of absorption, by 0.7 eV on average, and was usually too wide."}, "notes": ["The least direct gap is taken within one spin.", "HSE06's band edges were sought on its k-mesh, at points where the ground state's bands lie at or near their edges, and where its own levels pointed to a narrower gap. So a place that symmetry doesn't fix is usually taken from those bands, and is only rough.", "Excitations within a partly filled d shell can absorb light far below this gap.", "Coordinates of k are in the reciprocal axes of the conventional cell.", "The remaining notes are on the crystal's structure and ground state.", "r²SCAN+U can choose the wrong magnetic order, or give one to a crystal that really has none.", "A U can give moments to a compound with one d electron that really has none, as it does the metal SrVO₃, and VO₂, whose ions really pair.", "With a U, an order of the d orbitals can distort a crystal far more than it really does."], "structure": {"cell": {"a": 8.956, "b": 5.312, "c": 5.487, "beta": 122.1}, "sites": [["Ti", "4c", 0.25, 0.25, 0], ["F", "4e", 0, 0.6458, 0.25], ["F", "8f", 0.2007, 0.051, 0.2444]], "relaxed_in": "r²SCAN+U (U = 1.4 eV on Ti)", "starting_structure": "a measured one from the Crystallography Open Database"}, "values": {"band_gap_eV": 2.69, "gap_type": "indirect, but nearly direct", "valence_top_at": "near k = (0.41, 0, −0.62)", "conduction_bottom_at": "zone-boundary point k = (1, 0, 0)", "least_direct_gap_eV": 2.72, "least_direct_gap_at": "zone-boundary point k = (1, 0, 0)", "sizes_of_the_largest_moments_within_atomic_spheres_μB": {"Ti": 0.72}}, "ground_state": {"method": "r²SCAN+U", "program": "dft", "energy_above_hull_meV_per_atom": 0, "band_gap_eV": 1.46, "magnetic_order": "ferromagnetic"}, "notes_on_the_results": {"notes": ["Both edges belong to the majority spin.", "The remaining notes are on the crystal's structure and ground state.", "The crystal's relaxation began in space group R-3c with 8 atoms in the primitive cell, and didn't keep that symmetry."]}, "run_times": {"this_property": ["HSE06 single point with band energies (8 atoms, 4×4×4 k-mesh, bands at 2 k-points, spin-polarised): 3.3 min on 16 vCPUs (AMD EPYC)."]}}